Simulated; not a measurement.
{"formula": "GaV4Se8", "space_group": "F-43m", "property": "relaxed structure and ground state", "method": {"name": "BEEF-vdW", "program": "VASP 6.6.1", "in_general": "The crystal is relaxed with density functional theory in VASP, a plane-wave PAW code, using BEEF-vdW, a nonlocal van der Waals functional that was trained on molecules, solids and surfaces, with spin. DFT starts from a learned potential's guess (PET-MAD or PET-OMat) where that lies near the starting structure, and from the starting structure too where the guess goes far. A few collinear magnetic orders are tried wherever a moment survives, and the relaxation keeps the starting symmetry unless such an order lowers it. All this is at 0 K, for perfectly ordered crystals, without zero-point energy, spin–orbit coupling or a Hubbard U. VASP gives the energies, forces and stresses, and our own optimiser moves the atoms and the cell, with the stress corrected for the finite cutoff.", "caveats": ["The ground state's runs didn't search the filling of the open d or f shell, so a state of lower energy, perhaps with a gap, may have been missed."]}, "values": {"volume_Å3_per_atom": 21.07, "density_g_per_cm3": 5.49, "formation_energy_eV_per_atom": -0.718, "band_gap_eV": 0.0, "magnetic_order": "ferromagnetic", "net_spin_moment_μB_per_formula_unit": 5.0, "largest_atomic_spin_moment_μB": 1.23}, "structure": {"cell": {"a": 10.309}, "sites": [["Ga", "4a", 0, 0, 0], ["V", "16e", 0.3966, 0.3966, 0.3966], ["Se", "16e", 0.1375, 0.1375, 0.1375], ["Se", "16e", 0.6307, 0.6307, 0.6307]], "relaxed_in": "BEEF-vdW", "starting_structure": "a measured one from the Crystallography Open Database", "before_relaxation": {"space_group": "F-43m", "cell": {"a": 10.135}, "sites": [["Ga", "4a", 0, 0, 0], ["V", "16e", 0.3966, 0.3966, 0.3966], ["Se", "16e", 0.1363, 0.1363, 0.1363], ["Se", "16e", 0.6322, 0.6322, 0.6322]]}}, "measured": ["Measured at an unlisted temperature: a = 10.135 Å (Haeuseler et al., International Journal of Inorganic Materials 3, 409, 2001; COD 1526225). The relaxed volume is 5.2% larger. In the measured cell, the relaxed fractional coordinates put every atom within 0.03 Å of its measured place."], "notes_on_the_results": {"notes": ["Relaxed GaV₄Se₈: space group F-43m, 13 atoms in the primitive cell, 21.07 Å³ per atom, 5.49 g/cm³", "Neighbours: Ga has 4 Se at 2.46 Å [GaSe₄ tetrahedron]. V has 6 Se (3 at 2.45 and 3 at 2.72 Å) and 3 V at 3.01 Å [VSe₆ octahedron, uneven bonds, angles 74 to 102°]. Se1 has 1 Ga at 2.46 Å and 3 V at 2.72 Å. Se2 has 3 V at 2.45 Å.", "Formation energy: −0.718 eV per atom, from α-Ga (space group Cmce), bcc V (space group Im-3m) and trigonal Se (space group P3_121).", "Magnetism: ferromagnetic, with a net moment of 5.00 μB per formula unit (μ₀M = 0.213 T). The moments within atomic spheres, whose radii are about 0.4 of each atom's shortest bond and so grow with it, are V 1.23, Se1 −0.07, Se2 −0.10 μB.", "This is the lowest state found from six collinear starts. On the structure relaxed from parallel spins, rougher runs with fewer k-points give the states these energies in meV per V, by the share of V–V pairs that are opposed: parallel, 0; none at 3.01 Å, 2/3 at 4.28 Å and 2/3 at 6.34 Å, +10.8; 2/3 at 3.01 Å, none at 4.28 Å and 2/3 at 6.34 Å, +89; 2/3 at 3.01 Å, 2/3 at 4.28 Å and 2/3 at 6.34 Å, +95. With the full k-points, and relaxed only where that promised a gain, the best other state lies 10.8 meV per V higher. The list leaves out further states, from +96 up.", "The V ions lie on a symmetry axis with their d level partly filled, and no run started from a Jahn–Teller distortion that alternates from ion to ion. So BEEF-vdW could have missed a gap that needs such a distortion, or an order of the orbitals or charges.", "Band gap (BEEF-vdW): none, or under 0.05 eV, as the valence and conduction bands touch or nearly do. They are at most 0.03 eV apart, and the search goes no further. The density of states at the Fermi level, averaged over about 0.1 eV, is 0.07 per eV per atom. Its spin polarisation is 100%, in favour of the minority spin. It is a half-metal: the majority spin has a gap of 0.81 eV, with the Fermi level 0.48 eV above the gap's lower edge."]}, "run_times": {"this_calculation": ["VASP, BEEF-vdW single point, 6 runs (13 atoms): from 66 s (5×5×5 k-mesh, light settings) to 3.8 min (6×6×6 k-mesh, spin-polarised) on 16 vCPUs, summing to 13 min.", "VASP, BEEF-vdW single point, 4 runs (26 atoms, spin-polarised): from 5.4 min (54 k-points, light settings) to 9.4 min (108 k-points) on 32 vCPUs (AMD EPYC), summing to 27 min.", "The learned potential PET-OMat, finite-difference Hessian to precondition DFT's relaxation, 2 runs (13 atoms): 10 to 12 s each on 4 vCPUs (AMD EPYC).", "VASP, BEEF-vdW relaxation, 2 runs (13 atoms, 4×4×4 k-mesh, spin-polarised): 6.1 min (3 steps) and 6.2 min (4 steps) on 16 vCPUs (AMD EPYC).", "VASP, BEEF-vdW single point with band energies (13 atoms, 6×6×6 k-mesh, bands at 124 k-points, spin-polarised): 9.6 min on 16 vCPUs (Intel Xeon).", "Together these used 23 vCPU-hours."]}}